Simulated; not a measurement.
{"formula": "Ac(NO3)(OH)2", "space_group": "P2_1", "property": "one free layer's structure and bands, and the energy to peel it off the crystal", "method": {"name": "r²SCAN+rVV10, with HSE06 for the gap that is marked so", "program": "dft", "known_error": "In our tests its exfoliation energies lay within the wide scatter of measurements for three crystals and 35% under the one measurement for a fourth, the gaps of 11 monolayers were on average a fifth narrower than tunnelling spectra give on a substrate (which itself narrows them), and the ionisation energies of three dichalcogenides were within 0.15 eV of the usual values on a substrate, so that with the narrow gaps their affinities came out 0.4 to 0.6 eV too large, while wide-gap BN's ionisation energy was 1.5 eV too small. Those tests were all without HSE06."}, "notes": ["Energies are for each Å² that the layer has in the crystal.", "The layers touch through hydrogen atoms and may be held by hydrogen bonds, which hold none of the crystals in our tests.", "Here k is in the reciprocal vectors of the layer's cell.", "The layer's other figures leave out spin–orbit coupling.", "The shortest contact between the crystal's layers is H–O.", "The layer was relaxed with about 14 Å of vacuum between its images, keeping its symmetry, and wasn't tested for distortions or unstable vibrations. Its cell is converged to about 0.3% by its stress, with any steps made between relaxations in fixed cells.", "The space group and the ground state are the bulk crystal's, as are the sizes of the errors in the later notes, though their warnings about the method hold for the layer too.", "The remaining notes are on the crystal's structure and ground state.", "The gap in r²SCAN+rVV10 is typically 20 to 30% too narrow, by our tests."], "caution": "Some of these results are doubtful; see the notes after them.", "structure": {"free_layer": {"layer_group_in_its_standard_setting": "p2_111", "cell": {"a": 4.031, "b": 6.807, "gamma": 90.0}, "columns": ["element", "x", "y", "height_Å"], "atoms": [["Ac", 0.5027, 0.2508, -0.791], ["Ac", 0.0027, 0.7492, 0.791], ["N", 0.1043, 0.3311, -3.454], ["N", 0.6043, 0.6689, 3.454], ["H", 0.0195, 0.9571, -2.065], ["H", 0.5188, 0.6826, -1.536], ["H", 0.0188, 0.3174, 1.536], ["H", 0.5195, 0.0429, 2.065], ["O", 0.9851, 0.382, -4.495], ["O", 0.3355, 0.2057, -3.355], ["O", 0.0008, 0.4062, -2.317], ["O", 0.9949, 0.9981, -1.147], ["O", 0.5078, 0.6332, -0.634], ["O", 0.0078, 0.3668, 0.634], ["O", 0.4949, 0.0019, 1.147], ["O", 0.5008, 0.5938, 2.317], ["O", 0.8355, 0.7943, 3.355], ["O", 0.4851, 0.618, 4.495]], "relaxed_in": "r²SCAN+rVV10"}, "bulk_crystal": {"cell": {"a": 6.366, "b": 4.165, "c": 7.88, "beta": 104.79}, "sites": [["Ac", "2a", 0.2094, 0, 0.3836], ["N", "2a", 0.2698, 0.411, 0.0426], ["H", "2a", 0.149, -0.002, 0.7658], ["H", "2a", 0.3488, 0.4828, 0.6819], ["O", "2a", 0.0493, 0.9997, 0.6502], ["O", "2a", 0.1586, 0.1585, 0.0304], ["O", "2a", 0.2936, 0.5502, 0.9109], ["O", "2a", 0.3562, 0.5186, 0.1947], ["O", "2a", 0.3803, 0.4956, 0.5683]], "relaxed_in": "r²SCAN+rVV10", "starting_structure": "a guess, made by putting other elements into another crystal's structure, and relaxing or resizing it with learned potentials"}}, "values": {"exfoliation_energy_meV_per_Å2": 60.5, "exfoliation_energy_meV_per_atom": 89, "exfoliation_energy_without_relaxing_the_layer_meV_per_Å2": 81.0, "layer_band_gap_eV": 4.32, "layer_gap_is_direct": null, "layer_least_direct_gap_eV": 4.33, "layer_least_direct_gap_at": "a point near k = (0.47, 0.5)", "layer_band_gap_hse06_eV": 5.84, "layer_band_gap_with_spin_orbit_eV": 4.31, "layer_ionisation_energy_eV": 8.33, "layer_electron_affinity_eV": 4.0, "layer_magnetic_order": "none", "layer_thickness_between_outermost_nuclei_Å": 8.99, "layer_strain_when_freed_percent": {"least": -3.2, "greatest": 6.9}, "layer_spacing_in_the_crystal_Å": 7.62, "shortest_contact_between_layers_Å": 1.94}, "ground_state": {"method": "r²SCAN+rVV10", "program": "dft", "energy_above_hull_meV_per_atom": 0, "magnetic_order": "none"}, "notes_on_the_results": {"notes": ["The layer changes its shape when it's freed, with atoms moving by up to 0.7 Å.", "The layer's gap comes out indirect, with its valence top at a point near k = (0.43, 0.5) and its conduction bottom at S, but by under 0.1 eV, too little for the method to settle.", "In HSE06, by the DFT code, at the same positions and without spin–orbit coupling, the layer's gap is 5.84 eV, direct or nearly so. The nitrate ion also absorbs light near 4.1 eV, by an excitation within the ion, which a band gap leaves out (in water at 303 nm: Holliman et al., 2017, Sci. Rep. 7, 11105). The crystal's gap in HSE06 is 5.15 eV.", "In the DFT code's r²SCAN+rVV10, the layer's gap is 4.31 eV with spin–orbit coupling and 4.32 eV without."]}, "run_times": {"this_property": ["r²SCAN+rVV10 single point, 8 runs (18 atoms): from 39 s (96 k-points) to 1.9 min (15 k-points, cell with vacuum) on 4 vCPUs, summing to 8.6 min.", "r²SCAN+rVV10 single point, 3 runs (18 atoms, 96 k-points): 14 to 33 s each on 16 vCPUs (AMD EPYC), summing to 69 s.", "r²SCAN+rVV10 relaxation in a fixed cell, 8 runs (18 atoms): from 1.8 min (24 k-points, cell with vacuum, 7 steps) to 5.3 min (24 k-points, cell with vacuum, 13 steps) on 16 vCPUs, summing to 25 min.", "r²SCAN+rVV10 single point with band energies, 6 runs (18 atoms, cell with vacuum): from 18 s (18 k-points, bands at 16 k-points) to 63 s (24 k-points, bands at 48 k-points) on 16 vCPUs, summing to 3.8 min.", "HSE06 single point with band energies (18 atoms, 15 k-points, bands at 3 k-points, cell with vacuum): 26 s on 32 vCPUs (Intel Xeon).", "HSE06 single point with band energies (18 atoms, 45 k-points, bands at 6 k-points): 23 s on 16 vCPUs (AMD EPYC).", "r²SCAN+rVV10+SOC single point with band energies (18 atoms, 15 k-points, bands at 14 k-points, cell with vacuum): 70 s on 16 vCPUs (AMD EPYC).", "Together these used 9.2 vCPU-hours."]}}